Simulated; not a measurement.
{"material": "amorphous Dy₀.₇Y₀.₃O₁.₅ on 3C-SiC", "family": "amorphous insulators on silicon, germanium and other cubic channels", "design": {"channel": "3C-SiC", "host": "Dy", "guest": "Y", "share": 0.3, "nitrogen": 0}, "what": "one periodic stack of amorphous Dy₀.₇Y₀.₃O₁.₅ and 3C-SiC(001), with two interfaces", "formula": "Dy21Y9C60O65Si70", "method": "A stack is periodic, with two abrupt interfaces on 3C-SiC(001), and has no native oxide, interlayer, hydrogen or fixed charge. Both of the channel's faces end in Si. The insulator has just enough extra anions to take the electrons of the faces' cut bonds. The insulator was melted and quenched between the faces by the learned potential PET-MAD, with every mass set to 25 u, under restraints that keep the channel whole, its back bonds free of anions, the anions apart and the film unpolarised. Then r²SCAN relaxed it for up to about eight steps at one k-point, with the channel's inner planes held, and lined up the two sides by the potentials at their atoms. The insulator's edges are medians over 6 cells of the glass alone, which PET-MAD quenched and r²SCAN relaxed. They are from PBE0 with 1/ε∞ of exact exchange, in one snapshot of PET-MAD's zero-point and 300 K vibrations. The channel's edges are HSE06's at r²SCAN's lattice, with the valence edge raised as spin–orbit coupling raises r²SCAN's. The code is our DFT code, but for the channel's lattice and spin–orbit shift and the glass's ε∞, which are VASP's.", "check_against_measurements": {"summary": "This method failed its check, against internal photoemission from one group on 12 channels and photoemission from seven groups on silicon. Between channels, a change in the insulator's conduction edge over the channel's valence edge was 0.68 eV off (root mean square), where 0.5 was allowed and predicting no change gives 0.70. A change of insulator was 0.69 eV off for electrons, against 0.64, and 0.87 for holes, against 0.92. Without silica, both were about twice as far off as predicting no change. Against internal photoemission, the conduction edges of insulators other than silica lay 0.5 eV too low on silicon, on average, and 0.5 eV too high on germanium. Barriers for holes were 0.7 eV too high on average, and Al₂O₃'s and HfO₂'s on silicon 0.9 to 2.3 eV too high. Nine of the alloy channels weren't compared, SiGe among them. The channel's gap, which the barrier for electrons subtracts, is unchecked, as are the density, the permittivity and the bonds.", "properties": {}}, "known_limit": "Where our DFT code holds a lanthanide's 4f shell in the core, it uses pslibrary's PAW files with an added f projector. That projector was set by agreement with VASP, so a repeat in VASP isn't wholly independent.", "caveats": ["The potential feels no long-range field, and it sets where the ions near the interface end up, and so the interface's dipole. Melting eight pairs again in r²SCAN moved their mean barriers by up to 0.7 eV, and the standard errors leave that out.", "A stack has a gap if r²SCAN gives it over 0.3 eV at its one k-point. The others are averaged in, and the mean is unsound if they are the majority.", "The learned potential treated Dy as Y. DFT has Dy with its 4f shell in the core, so the edges leave out any 4f levels.", "By our own rule, a cell is partly crystallised if its cations' strongest Bragg peak is over half a perfect crystal's. Glassy ones have 0.15 to 0.4 of it, and some lie between.", "The hybrid's gaps of these glasses can miss those of real films by about 2 eV either way. Silica's is 9.9 eV against a measured 8.9 (Afanas'ev and Stesmans, 2000)."], "this_stack": {"electron_barrier_ev": 2.703, "hole_barrier_ev": 0.483, "r2scan_gap_at_one_k_point_ev": 2.201}, "mean_of_all_stacks": {"electron_barrier_ev": 2.645, "hole_barrier_ev": 0.539, "percent_with_a_gap": 100.0}, "partly_crystallised": false, "strongest_bragg_peak_of_the_cations": 0.234, "mean_atom_of_the_channel_faces": {"bonds_to_insulator_anions": 2.05, "bonds_to_insulator_cations": 0.0, "bonds_along_the_face": 0.0, "share_with_under_four_bonds": 0.0}, "largest_force_left_ev_angstrom": 0.076, "quench_ps": 13.8, "structure_from_learned_potential": {"lattice_angstrom": [[8.708, 4.354, 0.0], [-4.354, 8.708, 0.0], [0.0, 0.0, 29.01]], "sites_fractional": [["Si", 0.0214, 0.0056, 0.4503], ["Si", 0.2958, 0.0982, 0.442], ["Si", 0.2008, 0.4003, 0.4404], ["Si", 0.4719, 0.4993, 0.4576], ["Si", 0.3833, 0.7965, 0.4438], ["Si", 0.6677, 0.8846, 0.4573], ["Si", 0.5686, 0.1977, 0.458], ["Si", 0.9223, 0.3111, 0.4514], ["Si", 0.829, 0.6148, 0.4526], ["Si", 0.1119, 0.7056, 0.4445], ["C", 0.2497, 0.2492, 0.4073], ["C", 0.347, 0.9479, 0.408], ["C", 0.4474, 0.6445, 0.4131], ["C", 0.5472, 0.3525, 0.4186], ["C", 0.6467, 0.0498, 0.4204], ["C", 0.7492, 0.7535, 0.4163], ["C", 0.854, 0.4554, 0.4154], ["C", 0.9519, 0.1535, 0.4146], ["C", 0.0517, 0.8549, 0.4109], ["C", 0.1513, 0.5535, 0.4082], ["Si", 0.0972, 0.1994, 0.3731], ["Si", 0.198, 0.9001, 0.3722], ["Si", 0.3025, 0.5997, 0.3729], ["Si", 0.4041, 0.3017, 0.3745], ["Si", 0.5022, 0.0001, 0.3752], ["Si", 0.6007, 0.6973, 0.3764], ["Si", 0.6992, 0.4011, 0.3783], ["Si", 0.798, 0.1001, 0.3784], ["Si", 0.8977, 0.8036, 0.3757], ["Si", 0.9989, 0.5015, 0.3736], ["C", 0.15, 0.05, 0.3377], ["C", 0.45, 0.15, 0.3377], ["C", 0.35, 0.45, 0.3377], ["C", 0.65, 0.55, 0.3377], ["C", 0.55, 0.85, 0.3377], ["C", 0.85, 0.95, 0.3377], ["C", 0.75, 0.25, 0.3377], ["C", 0.05, 0.35, 0.3377], ["C", 0.95, 0.65, 0.3377], ["C", 0.25, 0.75, 0.3377], ["Si", 0.0, 0.0, 0.3002], ["Si", 0.3, 0.1, 0.3002], ["Si", 0.2, 0.4, 0.3002], ["Si", 0.5, 0.5, 0.3002], ["Si", 0.4, 0.8, 0.3002], ["Si", 0.7, 0.9, 0.3002], ["Si", 0.6, 0.2, 0.3002], ["Si", 0.9, 0.3, 0.3002], ["Si", 0.8, 0.6, 0.3002], ["Si", 0.1, 0.7, 0.3002], ["C", 0.25, 0.25, 0.2627], ["C", 0.35, 0.95, 0.2627], ["C", 0.45, 0.65, 0.2627], ["C", 0.55, 0.35, 0.2627], ["C", 0.65, 0.05, 0.2627], ["C", 0.75, 0.75, 0.2627], ["C", 0.85, 0.45, 0.2627], ["C", 0.95, 0.15, 0.2627], ["C", 0.05, 0.85, 0.2627], ["C", 0.15, 0.55, 0.2627], ["Si", 0.1, 0.2, 0.2251], ["Si", 0.2, 0.9, 0.2251], ["Si", 0.3, 0.6, 0.2251], ["Si", 0.4, 0.3, 0.2251], ["Si", 0.5, 1.0, 0.2251], ["Si", 0.6, 0.7, 0.2251], ["Si", 0.7, 0.4, 0.2251], ["Si", 0.8, 0.1, 0.2251], ["Si", 0.9, 0.8, 0.2251], ["Si", 1.0, 0.5, 0.2251], ["C", 0.15, 0.05, 0.1876], ["C", 0.45, 0.15, 0.1876], ["C", 0.35, 0.45, 0.1876], ["C", 0.65, 0.55, 0.1876], ["C", 0.55, 0.85, 0.1876], ["C", 0.85, 0.95, 0.1876], ["C", 0.75, 0.25, 0.1876], ["C", 0.05, 0.35, 0.1876], ["C", 0.95, 0.65, 0.1876], ["C", 0.25, 0.75, 0.1876], ["Si", 0.0, 0.0, 0.1501], ["Si", 0.3, 0.1, 0.1501], ["Si", 0.2, 0.4, 0.1501], ["Si", 0.5, 0.5, 0.1501], ["Si", 0.4, 0.8, 0.1501], ["Si", 0.7, 0.9, 0.1501], ["Si", 0.6, 0.2, 0.1501], ["Si", 0.9, 0.3, 0.1501], ["Si", 0.8, 0.6, 0.1501], ["Si", 0.1, 0.7, 0.1501], ["C", 0.25, 0.25, 0.1126], ["C", 0.35, 0.95, 0.1126], ["C", 0.45, 0.65, 0.1126], ["C", 0.55, 0.35, 0.1126], ["C", 0.65, 0.05, 0.1126], ["C", 0.75, 0.75, 0.1126], ["C", 0.85, 0.45, 0.1126], ["C", 0.95, 0.15, 0.1126], ["C", 0.05, 0.85, 0.1126], ["C", 0.15, 0.55, 0.1126], ["Si", 0.1038, 0.2016, 0.0736], ["Si", 0.2013, 0.9022, 0.0774], ["Si", 0.3016, 0.5944, 0.0747], ["Si", 0.3967, 0.3006, 0.0715], ["Si", 0.4984, 0.0021, 0.0766], ["Si", 0.5997, 0.696, 0.0752], ["Si", 0.7, 0.4019, 0.0725], ["Si", 0.8015, 0.1018, 0.0769], ["Si", 0.8971, 0.7991, 0.0772], ["Si", 0.9961, 0.498, 0.074], ["C", 0.158, 0.0469, 0.0367], ["C", 0.4477, 0.143, 0.0353], ["C", 0.3464, 0.4512, 0.0303], ["C", 0.6418, 0.5502, 0.0328], ["C", 0.5516, 0.8526, 0.0411], ["C", 0.8502, 0.9507, 0.0412], ["C", 0.7568, 0.2457, 0.0362], ["C", 0.05, 0.3499, 0.0333], ["C", 0.9388, 0.652, 0.0376], ["C", 0.2485, 0.751, 0.0422], ["Si", 0.0043, 0.9858, 0.0066], ["Si", 0.3093, 0.0738, 0.9936], ["Si", 0.1857, 0.4299, 0.9933], ["Si", 0.4958, 0.4944, 0.9853], ["Si", 0.4015, 0.7963, 0.0082], ["Si", 0.6975, 0.9116, 0.0057], ["Si", 0.6038, 0.1919, 0.0026], ["Si", 0.9101, 0.272, 0.9967], ["Si", 0.7791, 0.6248, 0.9973], ["Si", 0.0952, 0.7123, 0.0085], ["Dy", 0.8909, 0.7331, 0.557], ["O", 0.747, 0.7829, 0.9745], ["O", 0.7573, 0.6111, 0.501], ["O", 0.4198, 0.1366, 0.4758], ["O", 0.0591, 0.4003, 0.7624], ["O", 0.5618, 0.3271, 0.9747], ["Dy", 0.8001, 0.0926, 0.538], ["Dy", 0.1141, 0.9998, 0.5859], ["O", 0.9061, 0.3335, 0.9462], ["O", 0.6617, 0.9892, 0.8083], ["O", 0.84, 0.2115, 0.6863], ["O", 0.0732, 0.3597, 0.4733], ["O", 0.4342, 0.7774, 0.6724], ["O", 0.6789, 0.7213, 0.6034], ["O", 0.6215, 0.0381, 0.5842], ["Y", 0.6908, 0.7427, 0.8159], ["O", 0.1541, 0.7134, 0.8797], ["O", 0.6819, 0.5098, 0.8276], ["Dy", 0.8386, 0.4736, 0.7637], ["Dy", 0.6572, 0.7149, 0.6842], ["Dy", 0.3603, 0.0303, 0.6875], ["O", 0.1082, 0.7694, 0.5731], ["O", 0.1543, 0.7356, 0.7829], ["Dy", 0.3773, 0.6827, 0.8955], ["O", 0.3901, 0.2447, 0.6474], ["Dy", 0.3785, 0.3108, 0.8913], ["O", 0.3885, 0.2308, 0.8117], ["O", 0.717, 0.8895, 0.5105], ["O", 0.3567, 0.932, 0.7566], ["O", 0.5879, 0.2182, 0.8819], ["Dy", 0.016, 0.8161, 0.7226], ["Y", 0.4268, 0.0105, 0.8199], ["O", 0.8064, 0.886, 0.6956], ["O", 0.8762, 0.1807, 0.8674], ["O", 0.3623, 0.5317, 0.8386], ["Dy", 0.2394, 0.7354, 0.6323], ["Dy", 0.0739, 0.351, 0.5578], ["O", 0.1915, 0.0404, 0.8493], ["O", 0.988, 0.0082, 0.7701], ["Dy", 0.1481, 0.1913, 0.7885], ["O", 0.9605, 0.1139, 0.9742], ["Dy", 0.5831, 0.3157, 0.6837], ["O", 0.7607, 0.5105, 0.6912], ["O", 0.5702, 0.6836, 0.7567], ["O", 0.4424, 0.6703, 0.9755], ["Y", 0.0723, 0.203, 0.9049], ["Dy", 0.773, 0.0432, 0.6426], ["Dy", 0.2231, 0.3845, 0.6917], ["Y", 0.4339, 0.1737, 0.5787], ["O", 0.0462, 0.8462, 0.976], ["Dy", 0.8824, 0.3864, 0.6409], ["O", 0.9444, 0.9728, 0.4965], ["O", 0.5229, 0.5334, 0.5083], ["O", 0.508, 0.8427, 0.477], ["O", 0.356, 0.9197, 0.9746], ["Y", 0.5428, 0.8415, 0.5633], ["O", 0.8931, 0.505, 0.5741], ["Y", 0.7194, 0.0356, 0.8803], ["O", 0.6797, 0.3028, 0.7589], ["O", 0.2481, 0.7514, 0.4739], ["O", 0.1492, 0.9221, 0.6609], ["O", 0.8593, 0.8398, 0.8711], ["O", 0.7899, 0.5544, 0.9476], ["O", 0.87, 0.6969, 0.7699], ["Dy", 0.3511, 0.7076, 0.7416], ["O", 0.5097, 0.832, 0.8645], ["O", 0.6144, 0.2301, 0.511], ["O", 0.5888, 0.0864, 0.6944], ["O", 0.1082, 0.4161, 0.629], ["O", 0.9824, 0.6606, 0.4758], ["O", 0.6552, 0.0481, 0.9729], ["O", 0.9367, 0.2006, 0.5887], ["O", 0.4199, 0.4588, 0.7212], ["O", 0.2303, 0.1837, 0.7212], ["Dy", 0.0571, 0.8786, 0.8302], ["Y", 0.9541, 0.6746, 0.9115], ["O", 0.2845, 0.1406, 0.9441], ["O", 0.165, 0.3233, 0.8534], ["O", 0.9355, 0.5191, 0.8613], ["Y", 0.7654, 0.0886, 0.7495], ["Dy", 0.5039, 0.4152, 0.7907], ["Dy", 0.133, 0.5312, 0.8249], ["O", 0.1677, 0.0538, 0.4727], ["O", 0.4771, 0.4925, 0.9264], ["O", 0.3556, 0.9488, 0.5914], ["O", 0.6587, 0.3329, 0.6108], ["Dy", 0.6963, 0.4351, 0.5444], ["O", 0.1308, 0.5874, 0.9739], ["O", 0.3215, 0.4397, 0.4748], ["O", 0.2215, 0.1903, 0.559], ["Y", 0.7553, 0.3865, 0.8889], ["O", 0.8532, 0.2942, 0.5009], ["O", 0.2022, 0.3719, 0.9425], ["O", 0.1686, 0.6427, 0.6945], ["O", 0.8917, 0.9375, 0.5892]]}, "structure_after_r2scan": {"lattice_angstrom": [[8.708, 4.354, 0.0], [-4.354, 8.708, 0.0], [0.0, 0.0, 29.01]], "sites_fractional": [["Si", 0.0215, 0.0031, 0.4493], ["Si", 0.2956, 0.0985, 0.443], ["Si", 0.2026, 0.4011, 0.4406], ["Si", 0.4752, 0.4959, 0.4574], ["Si", 0.3855, 0.7959, 0.4445], ["Si", 0.6701, 0.8846, 0.4591], ["Si", 0.5714, 0.1951, 0.4585], ["Si", 0.9246, 0.3098, 0.4513], ["Si", 0.8287, 0.615, 0.4534], ["Si", 0.1131, 0.7049, 0.4441], ["C", 0.2504, 0.249, 0.4076], ["C", 0.3476, 0.948, 0.4087], ["C", 0.4487, 0.6439, 0.4133], ["C", 0.5482, 0.3503, 0.4185], ["C", 0.6475, 0.0485, 0.4207], ["C", 0.75, 0.7534, 0.4168], ["C", 0.8544, 0.4549, 0.4158], ["C", 0.9529, 0.1528, 0.4143], ["C", 0.0535, 0.8537, 0.4101], ["C", 0.152, 0.553, 0.4079], ["Si", 0.0981, 0.1995, 0.3734], ["Si", 0.1996, 0.9004, 0.3725], ["Si", 0.3035, 0.5997, 0.3732], ["Si", 0.4045, 0.3011, 0.3748], ["Si", 0.5026, 0.9999, 0.3759], ["Si", 0.6014, 0.6976, 0.3769], ["Si", 0.6996, 0.4006, 0.3786], ["Si", 0.7981, 0.0997, 0.3787], ["Si", 0.8982, 0.8033, 0.376], ["Si", 0.9991, 0.5015, 0.374], ["C", 0.15, 0.05, 0.3377], ["C", 0.45, 0.15, 0.3377], ["C", 0.35, 0.45, 0.3377], ["C", 0.65, 0.55, 0.3377], ["C", 0.55, 0.85, 0.3377], ["C", 0.85, 0.95, 0.3377], ["C", 0.75, 0.25, 0.3377], ["C", 0.05, 0.35, 0.3377], ["C", 0.95, 0.65, 0.3377], ["C", 0.25, 0.75, 0.3377], ["Si", 0.0, 0.0, 0.3002], ["Si", 0.3, 0.1, 0.3002], ["Si", 0.2, 0.4, 0.3002], ["Si", 0.5, 0.5, 0.3002], ["Si", 0.4, 0.8, 0.3002], ["Si", 0.7, 0.9, 0.3002], ["Si", 0.6, 0.2, 0.3002], ["Si", 0.9, 0.3, 0.3002], ["Si", 0.8, 0.6, 0.3002], ["Si", 0.1, 0.7, 0.3002], ["C", 0.25, 0.25, 0.2627], ["C", 0.35, 0.95, 0.2627], ["C", 0.45, 0.65, 0.2627], ["C", 0.55, 0.35, 0.2627], ["C", 0.65, 0.05, 0.2627], ["C", 0.75, 0.75, 0.2627], ["C", 0.85, 0.45, 0.2627], ["C", 0.95, 0.15, 0.2627], ["C", 0.05, 0.85, 0.2627], ["C", 0.15, 0.55, 0.2627], ["Si", 0.1, 0.2, 0.2251], ["Si", 0.2, 0.9, 0.2251], ["Si", 0.3, 0.6, 0.2251], ["Si", 0.4, 0.3, 0.2251], ["Si", 0.5, 1.0, 0.2251], ["Si", 0.6, 0.7, 0.2251], ["Si", 0.7, 0.4, 0.2251], ["Si", 0.8, 0.1, 0.2251], ["Si", 0.9, 0.8, 0.2251], ["Si", 1.0, 0.5, 0.2251], ["C", 0.15, 0.05, 0.1876], ["C", 0.45, 0.15, 0.1876], ["C", 0.35, 0.45, 0.1876], ["C", 0.65, 0.55, 0.1876], ["C", 0.55, 0.85, 0.1876], ["C", 0.85, 0.95, 0.1876], ["C", 0.75, 0.25, 0.1876], ["C", 0.05, 0.35, 0.1876], ["C", 0.95, 0.65, 0.1876], ["C", 0.25, 0.75, 0.1876], ["Si", 0.0, 0.0, 0.1501], ["Si", 0.3, 0.1, 0.1501], ["Si", 0.2, 0.4, 0.1501], ["Si", 0.5, 0.5, 0.1501], ["Si", 0.4, 0.8, 0.1501], ["Si", 0.7, 0.9, 0.1501], ["Si", 0.6, 0.2, 0.1501], ["Si", 0.9, 0.3, 0.1501], ["Si", 0.8, 0.6, 0.1501], ["Si", 0.1, 0.7, 0.1501], ["C", 0.25, 0.25, 0.1126], ["C", 0.35, 0.95, 0.1126], ["C", 0.45, 0.65, 0.1126], ["C", 0.55, 0.35, 0.1126], ["C", 0.65, 0.05, 0.1126], ["C", 0.75, 0.75, 0.1126], ["C", 0.85, 0.45, 0.1126], ["C", 0.95, 0.15, 0.1126], ["C", 0.05, 0.85, 0.1126], ["C", 0.15, 0.55, 0.1126], ["Si", 0.104, 0.2011, 0.0736], ["Si", 0.2017, 0.9019, 0.0772], ["Si", 0.3019, 0.5947, 0.0744], ["Si", 0.3971, 0.3006, 0.0713], ["Si", 0.4978, 0.0011, 0.0763], ["Si", 0.6, 0.6959, 0.0748], ["Si", 0.7003, 0.4017, 0.0724], ["Si", 0.8018, 0.1012, 0.0769], ["Si", 0.8969, 0.7987, 0.0769], ["Si", 0.9967, 0.4983, 0.0737], ["C", 0.1567, 0.0463, 0.0373], ["C", 0.4467, 0.1427, 0.0357], ["C", 0.3479, 0.4513, 0.0307], ["C", 0.6437, 0.55, 0.0328], ["C", 0.5507, 0.8516, 0.0411], ["C", 0.85, 0.9504, 0.0414], ["C", 0.7566, 0.2453, 0.037], ["C", 0.0519, 0.3496, 0.0337], ["C", 0.9392, 0.6523, 0.0377], ["C", 0.2495, 0.7513, 0.042], ["Si", 0.0035, 0.9866, 0.0065], ["Si", 0.3062, 0.0742, 0.9941], ["Si", 0.1894, 0.4301, 0.9933], ["Si", 0.4989, 0.4934, 0.9854], ["Si", 0.4016, 0.7962, 0.0071], ["Si", 0.6971, 0.9109, 0.0061], ["Si", 0.6038, 0.19, 0.0034], ["Si", 0.9099, 0.2731, 0.9982], ["Si", 0.7799, 0.6254, 0.9966], ["Si", 0.0955, 0.7132, 0.0088], ["Dy", 0.9024, 0.7337, 0.5556], ["O", 0.7449, 0.7826, 0.9751], ["O", 0.7602, 0.6144, 0.5026], ["O", 0.4204, 0.1387, 0.4762], ["O", 0.0709, 0.3843, 0.7632], ["O", 0.5629, 0.3255, 0.976], ["Dy", 0.8131, 0.09, 0.5391], ["Dy", 0.1378, 0.9871, 0.5883], ["O", 0.9075, 0.3403, 0.9485], ["O", 0.6797, 0.9792, 0.8077], ["O", 0.8486, 0.2061, 0.6844], ["O", 0.0753, 0.3593, 0.4733], ["O", 0.4448, 0.7386, 0.6653], ["O", 0.7065, 0.7347, 0.6056], ["O", 0.639, 0.0399, 0.5869], ["Y", 0.7077, 0.7343, 0.8156], ["O", 0.1654, 0.697, 0.8792], ["O", 0.6956, 0.5019, 0.8279], ["Dy", 0.8539, 0.4622, 0.7649], ["Dy", 0.6737, 0.7028, 0.6833], ["Dy", 0.3738, 0.0176, 0.6828], ["O", 0.1235, 0.763, 0.5719], ["O", 0.182, 0.7247, 0.7838], ["Dy", 0.3893, 0.6722, 0.8936], ["O", 0.4076, 0.2427, 0.6485], ["Dy", 0.3843, 0.3036, 0.8906], ["O", 0.4005, 0.2154, 0.8076], ["O", 0.7155, 0.8916, 0.5128], ["O", 0.3822, 0.9145, 0.7496], ["O", 0.5929, 0.2119, 0.8818], ["Dy", 0.0361, 0.8024, 0.724], ["Y", 0.4396, 0.9939, 0.815], ["O", 0.8249, 0.8724, 0.6979], ["O", 0.8784, 0.1782, 0.8701], ["O", 0.3741, 0.5082, 0.8411], ["Dy", 0.2384, 0.6948, 0.632], ["Dy", 0.0891, 0.3493, 0.5572], ["O", 0.2213, 0.016, 0.8427], ["O", 0.0042, 0.9959, 0.7706], ["Dy", 0.165, 0.1745, 0.7867], ["O", 0.9587, 0.1163, 0.975], ["Dy", 0.6042, 0.3032, 0.6842], ["O", 0.7799, 0.5038, 0.6928], ["O", 0.5896, 0.6752, 0.7554], ["O", 0.4414, 0.6683, 0.9748], ["Y", 0.0684, 0.2209, 0.9067], ["Dy", 0.7914, 0.0274, 0.6438], ["Dy", 0.2443, 0.3682, 0.69], ["Y", 0.4489, 0.1762, 0.5788], ["O", 0.0468, 0.8469, 0.9764], ["Dy", 0.8975, 0.3853, 0.64], ["O", 0.9388, 0.962, 0.4934], ["O", 0.5327, 0.5187, 0.5079], ["O", 0.51, 0.84, 0.478], ["O", 0.3579, 0.9228, 0.9748], ["Y", 0.5543, 0.843, 0.5684], ["O", 0.9067, 0.5052, 0.5737], ["Y", 0.7275, 0.0267, 0.8795], ["O", 0.6967, 0.2901, 0.7595], ["O", 0.2488, 0.7504, 0.4736], ["O", 0.1646, 0.8952, 0.6605], ["O", 0.8728, 0.829, 0.8718], ["O", 0.7895, 0.5566, 0.9468], ["O", 0.899, 0.6829, 0.7751], ["Dy", 0.369, 0.6912, 0.7385], ["O", 0.5234, 0.8188, 0.8617], ["O", 0.6216, 0.2223, 0.5113], ["O", 0.6046, 0.0728, 0.6934], ["O", 0.136, 0.4327, 0.626], ["O", 0.9841, 0.6595, 0.4754], ["O", 0.6552, 0.0478, 0.974], ["O", 0.9483, 0.2082, 0.589], ["O", 0.434, 0.444, 0.7229], ["O", 0.2352, 0.1643, 0.7165], ["Dy", 0.0738, 0.8626, 0.8303], ["Y", 0.9669, 0.6585, 0.9111], ["O", 0.272, 0.1423, 0.9456], ["O", 0.1791, 0.3051, 0.8521], ["O", 0.9531, 0.4938, 0.8642], ["Y", 0.7832, 0.0764, 0.7493], ["Dy", 0.519, 0.3982, 0.7913], ["Dy", 0.1453, 0.5162, 0.8241], ["O", 0.1654, 0.0545, 0.4732], ["O", 0.4894, 0.4885, 0.9264], ["O", 0.3757, 0.9607, 0.5964], ["O", 0.6727, 0.3428, 0.6116], ["Dy", 0.7108, 0.4285, 0.5433], ["O", 0.1301, 0.5865, 0.9749], ["O", 0.3226, 0.4428, 0.4749], ["O", 0.2347, 0.187, 0.5615], ["Y", 0.7536, 0.3816, 0.8904], ["O", 0.8579, 0.2904, 0.501], ["O", 0.212, 0.3803, 0.9417], ["O", 0.1757, 0.6239, 0.6974], ["O", 0.9143, 0.9399, 0.588]]}, "definitions": "The barrier for holes is the channel's valence edge less the insulator's, and that for electrons is the insulator's conduction edge less the channel's. By our own rule, the glass's valence edge passes over one filled level for every 20 anions, which in oxides usually puts it 0.2 to 0.7 eV under the highest, and with nitrogen can put it further. Its conduction edge passes over up to as many empty levels that are spread over fewer than ten atoms.", "run_times": ["r²SCAN and HSE06 on the channel's crystal in our DFT code (8 atoms): 9 s on 16 vCPUs (AMD EPYC).", "melt, quench and vibrations of the glass with PET-MAD, 6 runs (100 atoms): 1,499 to 1,558 s each on 4 vCPUs (AMD EPYC).", "r²SCAN relaxation of the glass in our DFT code, 6 runs (100 atoms): 156 to 472 s each on 16 vCPUs (Intel Xeon).", "levels of the glass in our DFT code, once with HSE06 and twice with dielectric-dependent PBE0, 6 runs (100 atoms): 427 to 939 s each on 16 vCPUs (Intel Xeon).", "melt and quench of the insulator on the channel with PET-MAD, 10 runs (225 atoms): 623 to 1,046 s each on 16 vCPUs (AMD EPYC, Intel Xeon).", "r²SCAN relaxation of the stack in our DFT code, 10 runs (225 atoms): 120 to 270 s each on 16 vCPUs (AMD EPYC, Intel Xeon)."]}